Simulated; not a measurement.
{"formula": "Mg(HSO4)2", "space_group": "P2_1/c", "property": "electronic permittivity and Born charges", "method": {"name": "HSE06 perturbation theory, with the ions held, on the structure from r²SCAN", "program": "dft", "known_error": "In our tests of HSE06 on 19 crystals without moments, the electronic permittivity was typically 2% from the measured one, and at worst 35% too low, but no tested crystal was molecular or hydrogen-bonded."}, "notes": ["The indices and the reflectance, at normal incidence, hold well below the gap and above the vibrations, and the polarisability is by Clausius and Mossotti's relation. A single permittivity is a mean over directions, and the single index and the reflectance follow from the mean electronic permittivity. The principal indices are listed lowest first, and the birefringence is their spread.", "Tensors have x along a and y in the plane of a and b, and a Born tensor is that of the atom at its site's listed position, with a row for each direction of the field. An element's sites are numbered in the structure's order.", "The structure's stability wasn't tested in HSE06.", "The remaining notes are on the crystal's structure and ground state.", "The gap in r²SCAN is typically 20 to 30% too narrow, by our tests."], "structure": {"cell": {"a": 4.936, "b": 8.269, "c": 8.075, "beta": 117.33}, "sites": [["Mg", "2a", 0, 0, 0], ["H", "4e", 0.4295, -0.0213, 0.6432], ["S", "4e", 0.3333, 0.1758, 0.772], ["O", "4e", 0.0848, 0.1182, 0.8048], ["O", "4e", 0.2914, 0.1551, 0.2111], ["O", "4e", 0.3217, 0.0831, 0.6004], ["O", "4e", 0.3679, 0.6502, 0.5701]], "relaxed_in": "r²SCAN", "starting_structure": "a measured one from the Crystallography Open Database"}, "values": {"electronic_permittivity": 2.26, "refractive_index": 1.5, "principal_refractive_indices": [1.481, 1.498, 1.529], "birefringence": 0.047, "reflectance_below_the_gap": 0.04, "electronic_polarisability_Å3_per_formula_unit": 10.3, "electronic_permittivity_tensor": [[2.24, 0, 0.01], [0, 2.34, 0], [0.01, 0, 2.2]], "born_charges_e": [{"site": "Mg", "mean": 2.37, "tensor": [[2.52, 0.15, -0.19], [0.19, 2.32, 0.15], [0.3, -0.18, 2.26]]}, {"site": "H", "mean": 0.67, "tensor": [[0.57, -0.32, 0.18], [-0.41, 1.05, -0.37], [0.05, -0.05, 0.4]]}, {"site": "S", "mean": 3.51, "tensor": [[3.51, -0.02, -0.04], [-0.11, 3.76, -0.17], [-0.15, -0.27, 3.27]]}, {"site": "O1", "mean": -1.36, "tensor": [[-1.96, -0.45, 0.34], [-0.44, -1.09, 0.17], [0.35, 0.23, -1.04]]}, {"site": "O2", "mean": -1.49, "tensor": [[-0.95, 0.09, -0.11], [0.13, -2.39, -0.38], [-0.09, -0.44, -1.12]]}, {"site": "O3", "mean": -1.18, "tensor": [[-0.93, 0.39, 0.25], [0.46, -1.44, -0.32], [0.27, -0.36, -1.16]]}, {"site": "O4", "mean": -1.34, "tensor": [[-1.49, -0.24, -0.53], [-0.26, -1.06, -0.18], [-0.58, -0.24, -1.48]]}]}, "ground_state": {"method": "r²SCAN", "program": "dft", "energy_above_hull_meV_per_atom": 0, "magnetic_order": "none"}, "run_times": {"this_property": ["HSE06 single point (26 atoms, 12 k-points): 12 s on 16 vCPUs (AMD EPYC).", "HSE06 DFPT permittivity and Born charges with their ground state (26 atoms, 12 k-points, further k-points of its own for the field's response): 62 s on 16 vCPUs (AMD EPYC).", "Together these used 20 vCPU-minutes."]}}